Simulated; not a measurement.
{"property": "capture of carriers at a defect's level", "host": "monoclinic HfO₂", "formula": "HfO2", "space_group": "P2_1/c", "defect": "Mg on a site of Hf next to Mg on a site of Hf", "symbol": "Mg_Hf–Mg_Hf", "level": "(-2/-3)", "method": "Every value is calculated by DFT, and not measured, in our plane-wave PAW DFT code. Each is under its method's name: the screened hybrid HSE06; DD-r²SCAN, which is r²SCAN with a share of 1/ε∞ = 0.22 of unscreened exact exchange; the middle-range hybrid HISS; or plain r²SCAN, whose gap is too narrow. The cell has 144 sites, on r²SCAN's lattice, with one mean-value k-point and smooth cutoffs centred on 510 eV (HSE06 and HISS) and 540 eV (DD-r²SCAN and r²SCAN). Each charge's start came from a search of many sites, shapes and spins in r²SCAN and HSE06, on an earlier build, or from further HSE06 relaxations that bettered it. HSE06 relaxed those starts. To find two states that a downhill path joins, one charge's structure is then given the other charge and relaxed. Each method relaxed both states at those spins, and followed each along the line through the minima, with closed shells kept unpolarised. Lower electronic states were searched for at both minima's structures, and not at the other points. The points take a looser SCF tolerance than the default, which moved a test's energy by under 0.2 meV. Where the carrier leaves its orbital on the defect, the difference of the two curves is extended as a straight line. Levels have Kumagai and Oba's correction (Phys. Rev. B 89, 195205), and count from that method's own band edges. The ions beyond the cell are added, as a second vibration that a point charge displaces, to the relaxation energies, Huang–Rhys factors, light, barriers and cross-sections. Cross-sections follow Alkauskas, Yan and Van de Walle (Phys. Rev. B 90, 075202), on each method's anharmonic curves. All take HSE06's electron–phonon coupling with the bands within 26 meV of the edge, uncorrected for the cell's charge, and a point charge's Sommerfeld factor at HSE06's harmonic mean mass. That analysis is by our own code. There is no spin–orbit coupling, dispersion term, vibrational entropy or narrowing of the gap by vibrations.", "lab_check": {"result": "This kind missed most of the marks that were set before it was compared with measurements. Only its levels passed. The figures are HSE06's, mostly for Si, Ge and GaN, and no gate oxide or silicon nitride was checked.", "levels": "Passed in HSE06 and DD-r²SCAN, and missed in the other two. 55 of 57 were found, and missed by 0.13 eV on average (10% of the gap), and by up to 0.67. DD-r²SCAN's missed by 0.13, HISS's by 0.18 and r²SCAN's by 0.28. Differences within a host missed by 0.14 eV, which is 90% of their mean size, though those over 0.2 eV had the right sign in 93% of pairs. The only three in oxides (Ga₂O₃ and ZnO) were all about 0.4 eV too shallow (34 to 71% of their depth). HSE06's gaps of GaN and AlN are 8% too narrow, and the other hybrids' 5 to 16% too wide. Oxides' gaps may be further off.", "relaxation_energies": "Missed. 20 were too large by 0.17 eV on average (53% of the measured mean), as an offset and not a factor, and the other hybrids' were larger still. In GaN about 0.07 eV of that comes from how the measured ones are defined. Changes within a host were good to 28%, and those over 0.1 eV had the right sign in 96% of pairs. Ten phonon energies were 37% too low, largely as they leave out the ions beyond the cell.", "light": "Missed. All 16 energies were too low, by 0.45 eV on average (17%; DD-r²SCAN's missed by 12% and HISS's by 11%) and by up to 1.3 in ZnO, though changes over 0.2 eV within a host all had the right sign. Ten widths in GaN were within 11% on average, but their order was unreliable.", "cross_sections": "Missed badly. 30 of 44 got a value. The 16 that release under three times their relaxation energy were off by a median factor of 10, and by up to 10⁵. The other 14 were off by a median factor of about 6,000, and by up to 10¹⁰ or more, nearly all too low, as were all 7 at attractive centres.", "barriers": "Missed. The cross-sections' own had a value for only 11, which missed by 0.02 eV on average, or as much as their size. Of the 16 classical barriers on the curves, 8 were under 0.1 eV, and the rest were 0.12 to 2.3 eV. So a high barrier or a small cross-section here doesn't show that the real capture is slow."}, "known_error": "A random sample, of 69 levels of 25 defects, was repeated in HSE06 in a cell about twice as large, at one k-point. In gaps over 2 eV the levels moved by 0.3% of the gap on average, the relaxation energies by 1.5% of their mean and the barriers by 5% of theirs. In narrower gaps those were 1.3%, 7% and 27%, the last mostly in a few cases. Cross-sections typically moved under twofold, but at worst by over 10⁵ (in Ge). By the later, fuller set of those repeats, about one in nine distances between the minima, and one in seven Huang–Rhys factors, moved by 10% or more. Searching 26 crossings in all coordinates changed their barriers by about 20% of their mean, and lowered 5 by over 0.1 eV. In a small cell, VASP's HSE06 repeated 172 sums of the two relaxation energies to 0.3% of their mean in the wider gaps, and to 0.5% in the narrower. In one more it ended in another electronic state, and was 55% higher. A barrier that rests on an extended curve is rough. Searching 61 defects again, with three times the random moves, found a lower state at 7 of their 183 stable charges (4%).", "definitions": "Q is the mass-weighted distance along the straight line from the higher charge's minimum (x = 0) to the lower's (x = 1). A charge's relaxation energy is its energy at the other's structure above its own minimum. Its phonon energy is from the cell's curvature along Q about that minimum, and its Huang–Rhys factor counts the phonons in its relaxation. A barrier on the curves is the least classical energy at which the two states meet, with the carrier at its band's edge. Tunnelling or a crossing off the line can make a real activation energy far lower, and a repulsive centre's field adds to it. Marcus's is (released − λ)²/4λ, for the mean relaxation energy λ, where the two are within twofold. A capture is inverted if it releases more than the final charge's relaxation energy. Light's energies are vertical ones, between the level and that band's edge. They're given where they lie in the gap and both charges keep the carrier on the defect, and don't show that it glows. A width is at half height, for a Gaussian. It takes one vibration along the line for all those in the cell, and so is narrower than they would give wherever soft and stiff ones both take part. A cross-section is for direct capture by many phonons alone, into one final structure, and is the coefficient over √(3kT/m), with the density-of-states mass. It leaves out capture through excited or hydrogen-like states, other vibrations, Auger capture and light, so a real one can be far larger. The carrier is taken to be in its band, though many oxides trap holes by themselves. A host's atom between the sites, with an empty site beside it, has sometimes just swung aside by about 1 Å, with its bonds whole. A small v is a vacancy.", "notes_with_values_in_HSE06_unless_they_name_another_method": ["In this host HSE06 traps a hole with no defect, about 0.11 eV from its band's edge. So a defect binds one only by as much as its level is deeper than that.", "Some of these results are doubtful; see the notes after them."], "band_gap_eV": {"HSE06": 5.72, "DD-r²SCAN": 6.58, "HISS": 6.58, "r²SCAN": 4.59}, "level_above_valence_band_eV": {"HSE06": 1.15, "DD-r²SCAN": 1.65, "HISS": 1.72, "r²SCAN": 0.48}, "distance_between_the_minima_u½Å": {"HSE06": 3.2, "DD-r²SCAN": 3.28, "HISS": 3.31, "r²SCAN": 2.52}, "longest_move_of_an_atom_Å": {"HSE06": 0.18, "DD-r²SCAN": 0.17, "HISS": 0.17, "r²SCAN": 0.17}, "part_of_each_relaxation_energy_from_ions_beyond_the_cell_eV": 0.28, "states": [{"charge": -2, "net_spin_μB": 0, "structure_in_HSE06": "One Mg lies on a 7-fold site of Hf, with 7 O at 2.00 to 2.59 Å. One Mg lies on a 7-fold site of Hf, with 7 O at 2.09 to 2.46 Å. Those two atoms are 3.98 Å apart.", "relaxation_is_a_rough_one_from_an_extended_curve_in": "HSE06, DD-r²SCAN and r²SCAN", "relaxation_energy_eV": {"HSE06": 1.04, "DD-r²SCAN": 1.28, "HISS": 1.43, "r²SCAN": 0.69}, "phonon_energy_meV": {"HSE06": 28, "DD-r²SCAN": 29, "HISS": 30, "r²SCAN": 20}, "Huang_Rhys_factor": {"HSE06": 31.0, "DD-r²SCAN": 38.0, "HISS": 42.0, "r²SCAN": 24.0}}, {"charge": -3, "net_spin_μB": 1, "structure_in_HSE06": "One Mg lies on a 7-fold site of Hf, with 7 O at 2.01 to 2.56 Å. One Mg lies on a 7-fold site of Hf, with 7 O at 2.06 to 2.42 Å. Those two atoms are 4.01 Å apart.", "relaxation_energy_eV": {"HSE06": 1.32, "DD-r²SCAN": 1.42, "HISS": 1.51, "r²SCAN": 0.9}, "phonon_energy_meV": {"HSE06": 31, "DD-r²SCAN": 32, "HISS": 33, "r²SCAN": 29}, "Huang_Rhys_factor": {"HSE06": 37.0, "DD-r²SCAN": 39.0, "HISS": 41.0, "r²SCAN": 24.0}}], "electron_capture": {"reaction": "Mg_Hf–Mg_Hf(-2) + e⁻ → Mg_Hf–Mg_Hf(-3)", "centre": "repulsive", "energy_released_eV": {"HSE06": 4.57, "DD-r²SCAN": 4.93, "HISS": 4.85, "r²SCAN": 4.1}, "barrier_rests_on_an_extended_curve_in": "HSE06, DD-r²SCAN, HISS and r²SCAN", "barrier_on_the_curves_eV": {"r²SCAN": "over 2.5"}, "Marcus's_barrier_eV": {"HSE06": 2.43, "DD-r²SCAN": 2.36, "HISS": 1.94, "r²SCAN": "over 2.5"}, "emitted_light_eV": {"HSE06": 3.25, "DD-r²SCAN": 3.51, "HISS": 3.34, "r²SCAN": 3.21}, "its_width_at_0_K_eV": {"HSE06": 0.53, "DD-r²SCAN": 0.55, "HISS": 0.56, "r²SCAN": 0.51}, "absorbed_light_that_frees_the_carrier_eV": {"HISS": 6.28}, "doubts_on_the_cross_section": "In HSE06 the capture releases over three times its relaxation energy, where one vibration gives far too little, and other routes usually take over. The coupling along the line is very weak, as it is where symmetry forbids it, so other vibrations, or a band just past the edge, may carry the capture.", "direct_multiphonon_cross_section_at_300_K_cm²": {"HSE06": "under 1e-24", "DD-r²SCAN": "under 1e-24", "HISS": "under 1e-24", "r²SCAN": "under 1e-24"}, "in_HSE06": {"coupling_eV_per_u½Å": 0.0021, "coupling_taken_at": "Mg_Hf–Mg_Hf(-2)", "Sommerfeld_factor_at_300_K": 0.00016}}, "hole_capture": {"reaction": "Mg_Hf–Mg_Hf(-3) + h⁺ → Mg_Hf–Mg_Hf(-2)", "centre": "attractive", "energy_released_eV": {"HSE06": 1.15, "DD-r²SCAN": 1.65, "HISS": 1.72, "r²SCAN": 0.48}, "barrier_rests_on_an_extended_curve_in": "HSE06, DD-r²SCAN, HISS and r²SCAN", "barrier_on_the_curves_eV": {"HSE06": 0.0, "DD-r²SCAN": 0.03, "HISS": 0.01, "r²SCAN": 0.02}, "Marcus's_barrier_eV": {"HSE06": 0.0, "DD-r²SCAN": 0.02, "HISS": 0.01, "r²SCAN": 0.03}, "emitted_light_eV": {"HISS": 0.29}, "absorbed_light_that_frees_the_carrier_eV": {"HSE06": 2.47, "DD-r²SCAN": 3.07, "HISS": 3.23, "r²SCAN": 1.38}, "doubts_on_the_cross_section": "A value over 1.4e-14 cm² passes what s-wave scattering allows at 300 K, so it only shows that the capture is very fast.", "direct_multiphonon_cross_section_at_300_K_cm²": {"HSE06": 4.1e-12, "DD-r²SCAN": 1.8e-12, "HISS": 2.8e-12, "r²SCAN": 1.6e-12}, "its_range_among_the_hybrids_in_decades": 0.4, "in_HSE06": {"coupling_eV_per_u½Å": 0.048, "coupling_taken_at": "Mg_Hf–Mg_Hf(-2)", "Sommerfeld_factor_at_300_K": 45.0, "coefficient_at_300_K_cm³_per_s": 2.7e-05, "cross_section_cm²": {"150 K": 8.6e-12, "450 K": 2.5e-12}, "its_activation_energy_near_300_K_eV": -0.03}}, "agreement_between_methods": {"the_level_lies": {"in the gap's lower half": "HSE06, DD-r²SCAN, HISS and r²SCAN"}, "the_lower_barrier_on_the_curves_is": {"the hole's": "HSE06, DD-r²SCAN, HISS and r²SCAN"}, "the_electron's_capture_is": {"inverted": "HSE06, DD-r²SCAN, HISS and r²SCAN"}, "the_hole's_capture_is": {"inverted": "HSE06, DD-r²SCAN and HISS", "not inverted": "r²SCAN"}, "range_of_λ_among_the_hybrids_as_percent_of_its_mean": 22}, "atoms_in_HSE06": {"orbital_that_takes_the_carrier": "By Löwdin's projections at x = 0.5 and one k-point, which can make like atoms differ, it has 64% on O9 (mostly p), 7% on O13 (mostly p) and 7% on O5 (mostly p), and 4% on the half of the atoms that is furthest from the defect.", "bonds_and_near_distances_that_change_most_Å_from_-2_to_-3": ["O9–Hf2 2.174 → 1.998", "Hf1–O9 2.244 → 2.077", "O4–Mg2 2.122 → 2.252", "O16–Hf2 2.093 → 2.206", "O15–Hf2 2.193 → 2.305", "O9–Mg2 2.157 → 2.062"], "columns": "atom | place at x = 0, in Å from the defect's middle | move to x = 1, in Å | moments at x = 0 and 1, in μB | Bader charges likewise", "nearest_atoms": ["Mg1 | -1.47 -1.31 0.33 | -0.01 0.02 0.00 | -0.01 0.01 | 1.77 1.77", "Mg2 | 1.47 1.31 -0.33 | -0.06 0.13 0.04 | 0.00 0.01 | 1.77 1.77", "O2 | -0.30 0.23 -0.53 | -0.01 0.05 0.02 | -0.84 0.85 | -0.87 -0.87", "O3 | -0.73 -0.47 2.12 | -0.01 -0.01 0.02 | -0.01 0.01 | -1.38 -1.38", "O4 | 2.53 -0.15 -1.45 | -0.01 0.00 0.01 | -0.01 0.01 | -1.43 -1.42", "O5 | 0.59 2.17 -2.05 | 0.04 -0.07 -0.12 | 0.05 0.00 | -1.37 -1.39", "O6 | 2.11 -0.03 1.20 | -0.01 0.01 0.01 | 0.00 0.00 | -1.44 -1.43", "O7 | -2.62 -2.74 1.43 | 0.00 -0.01 0.00 | 0.00 0.00 | -1.43 -1.43", "O8 | -2.17 -2.61 -1.23 | 0.00 -0.01 0.00 | 0.00 0.00 | -1.44 -1.44", "O9 | 0.15 2.78 0.53 | 0.09 0.16 -0.03 | 0.77 0.02 | -0.87 -1.40", "O10 | 3.02 2.56 -1.23 | -0.01 0.01 -0.01 | 0.00 0.00 | -1.45 -1.45", "O11 | -3.11 -0.01 1.21 | 0.00 -0.01 0.00 | 0.00 0.00 | -1.44 -1.44", "O12 | 2.58 2.58 1.48 | 0.05 -0.01 0.00 | 0.00 0.00 | -1.41 -1.42", "Hf1 | 1.03 3.62 2.42 | -0.05 -0.06 -0.07 | 0.00 0.00 | 2.75 2.75", "O13 | -0.20 2.13 3.05 | -0.02 -0.02 0.07 | 0.07 0.00 | -1.34 -1.37", "Hf2 | -1.57 4.07 0.20 | 0.14 -0.07 0.02 | 0.01 0.00 | 2.75 2.75", "O14 | -0.28 5.46 -0.53 | -0.04 0.10 0.02 | 0.02 0.00 | -1.36 -1.37", "O15 | -2.63 5.09 -1.43 | 0.01 -0.01 -0.01 | 0.00 0.00 | -1.41 -1.42", "O16 | -3.06 5.16 1.17 | 0.02 -0.01 0.01 | 0.00 0.00 | -1.41 -1.42"]}, "curves_in_HSE06": {"columns": "x | Q in u½Å | the cell's energy in eV above its own minimum, of Mg_Hf–Mg_Hf(-2) | of Mg_Hf–Mg_Hf(-3). Brackets mark a point that the curve leaves out, as one charge's electrons are changing their state there or before it, and a dash one that wasn't obtained.", "points": ["-1.65 | -5.28 | 2.597 | (5.225)", "-1.21 | -3.87 | 1.398 | (3.808)", "-0.79 | -2.53 | 0.600 | (2.769)", "-0.39 | -1.25 | 0.146 | (1.858)", "0.00 | 0.00 | 0.000 | 1.036", "0.25 | 0.80 | 0.058 | 0.605", "0.50 | 1.60 | 0.223 | 0.277", "0.75 | 2.40 | 0.456 | 0.071", "1.00 | 3.20 | (0.621) | 0.000", "1.35 | 4.32 | (0.792) | 0.151", "1.70 | 5.43 | (1.236) | 0.612", "2.04 | 6.53 | (2.012) | 1.411", "2.40 | 7.66 | – | 2.611"]}, "host_crystal": {"primitive_cell_Å": ["5.1136 0.0000 -0.0068", "0.0000 5.1816 0.0000", "-0.8647 0.0000 5.2237"], "supercell_matrix": [[-1, 2, -1], [1, 2, 1], [2, -1, -1]], "nearest_image_Å": 12.4, "means_over_directions_in_r²SCAN": {"optical_permittivity": 4.55, "static_permittivity": 17.6, "mean_longitudinal_optical_phonon_meV": 83}, "masses_of_one_band_and_valley_in_HSE06": {"electron": {"density_of_states": 1.6, "harmonic_mean": 1.3}, "hole": {"density_of_states": 3.1, "harmonic_mean": 2.7}}}, "notes_on_the_results": {"notes_with_values_in_HSE06_unless_they_name_another_method": ["This Mg_Hf–Mg_Hf(-2) lies 1.02 eV above the lowest that was found at that charge, and so is metastable. The level between the two charges' lowest states is at 2.17 eV from the valence band's edge.", "Mg_Hf–Mg_Hf(-2) has opposed moments, and may be a broken-symmetry stand-in for its true spin state.", "Mg_Hf–Mg_Hf(-3) is never the lowest charge (a negative U), by at least 0.14 eV: -2 and -4 are equal at 2.03 eV from the valence band's edge.", "In HSE06, DD-r²SCAN, HISS and r²SCAN Mg_Hf–Mg_Hf(-3) changes its electronic state on the way to the conduction band, probably as its remaining hole hops to the carrier's atom. Its curve is extended from before that change.", "In HISS the carrier changes its orbital on the defect between the minima. The curves keep to one orbital, so barriers beyond that change are less sure."]}, "run_times": ["HSE06 relaxation and search for lower electronic states in our DFT code, 4 runs (144 atoms): 30 to 104 s each on one H100.", "HSE06 in our DFT code: both charges' relaxations, the points of both curves, and the searches for lower electronic states (144 atoms): 351 s on one H100.", "HSE06 relaxation of the perfect supercell, and band edges in the primitive cell, in our DFT code (144 atoms): 19 s on one H200.", "HSE06 electron–phonon couplings with the band edges in our DFT code (144 atoms): 236 s on one H100.", "DD-r²SCAN in our DFT code: both charges' relaxations, the points of both curves, and the searches for lower electronic states (144 atoms): 413 s on one H100.", "DD-r²SCAN relaxation of the perfect supercell, and band edges in the primitive cell, in our DFT code (144 atoms): 17 s on one H200.", "HISS in our DFT code: both charges' relaxations, the points of both curves, and the searches for lower electronic states (144 atoms): 411 s on one H100.", "HISS relaxation of the perfect supercell, and band edges in the primitive cell, in our DFT code (144 atoms): 49 s on one H200.", "r²SCAN in our DFT code: both charges' relaxations, the points of both curves, and the searches for lower electronic states (144 atoms): 2,128 s on 32 vCPUs (AMD EPYC 9755).", "r²SCAN relaxation of the perfect supercell, and band edges in the primitive cell, in our DFT code (144 atoms): 20 s on 32 vCPUs (AMD EPYC)."]}